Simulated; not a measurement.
{"formula": "LaSn2Ge", "space_group": "P4/mmm", "property": "electric field gradients and quadrupole couplings", "method": {"name": "r²SCAN", "program": "dft", "known_error": "In our tests on 74 crystals, 83 quadrupole couplings of various elements lay typically 10% from the measured ones, and within 25% four times in five, though small ones can be far off."}, "notes": ["The gradients are for atoms at rest. Vzz is the tensor's principal value of largest size. A coupling is the size of eQVzz/h, for the isotope's tabulated quadrupole moment Q (Stone, IAEA, INDC(NDS)-0833, 2021).", "Spin–orbit coupling is left out, which can move the gradients at and beside Sn. In our tests it moved some heavy elements' by next to nothing, and Bi's in Bi₂Se₃ by over half.", "The remaining notes are on the crystal's structure and ground state.", "r²SCAN puts grey tin, the reference for Sn, about 0.1 eV per atom too far below white tin, the metal (against the real difference in Mehl et al., arXiv:2010.07168). So a metal's formation energy can be about 0.1 eV too high for each Sn atom, as our fit to measured intermetallics also finds, with a wide scatter. That changes its energy above the hull only where elemental Sn is a competing phase."], "caution": "Some of these results are doubtful; see the notes after them.", "values": {"sites": {"La": {"Vzz_1e21_V_per_m2": 3.78, "asymmetry": 0.0, "Vzz_axis": "along c", "isotope": "139La", "quadrupole_coupling_size_MHz": 18.8, "highest_NQR_line_MHz": 4.03}, "Sn": {"Vzz_1e21_V_per_m2": 16.2, "asymmetry": 0.03}, "Ge": {"Vzz_1e21_V_per_m2": 13.5, "asymmetry": 0.0, "isotope": "73Ge", "quadrupole_coupling_size_MHz": 64.1, "highest_NQR_line_MHz": 10.7}}}, "structure": {"cell": {"a": 4.582, "c": 4.904}, "sites": [["La", "1a", 0, 0, 0], ["Sn", "2e", 0, 0.5, 0.5], ["Ge", "1c", 0.5, 0.5, 0]], "relaxed_in": "r²SCAN", "starting_structure": "a calculated one from the Alexandria database"}, "ground_state": {"method": "r²SCAN", "program": "dft", "energy_above_hull_meV_per_atom": 80, "magnetic_order": "none"}, "notes_on_the_results": {"notes": ["At Sn and Ge, a coarser mesh of k-points may change the gradient by up to a quarter, or by 0.04 × 10²¹ V/m² where it is small."]}, "run_times": {"this_property": ["r²SCAN single point with electric field gradients (4 atoms, 9,248 k-points): 19 s on 16 vCPUs (AMD EPYC).", "r²SCAN single point with electric field gradients (4 atoms, 3,718 k-points): 29 s on 4 vCPUs (AMD EPYC).", "Together these used 7.0 vCPU-minutes."]}}